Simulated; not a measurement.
{"formula": "C12H14Cl4N2Pt", "space_group": "P-1", "property": "Bader charges", "method": {"name": "r²SCAN+rVV10, with Bader's analysis of the density", "program": "our DFT code", "known_error": "In our tests on over 100 crystals, our DFT code's and VASP's mean charges of an element differed by 0.01 e in the median, and by about 0.3 e at most, in perchlorates, where our DFT code's match a calculation with all the electrons."}, "notes": ["Sites are numbered by element in the order of the structure's list, and are given only where an element's atoms differ by 0.05 e or more.", "A Bader charge is not an oxidation state: in a salt it's usually smaller, and in an alloy it also counts how the atoms share the space.", "Our own script averages the atoms' charges, and gives any maximum of the density on a bond between two like atoms of a non-metal or metalloid to those atoms.", "The values leave out spin–orbit coupling.", "The remaining notes are on the crystal's structure and ground state.", "In a crystal of molecules, the gap in r²SCAN+rVV10 was typically 35 to 45% narrower than by G₀W₀ in our tests.", "With spin–orbit coupling a gap in r²SCAN+rVV10 is usually too narrow, so it needn't be nearer the real one than the gap without."], "values": {"mean_charges_e": {"N": -1.37, "H": 0.16, "Pt": 0.59, "C": 0.17, "Cl": -0.55}, "charges_of_unlike_sites_e": {"H1": 0.11, "H2": 0.15, "H3": 0.11, "H4": 0.15, "H5": 0.51, "H6": 0.06, "H7": 0.06, "C1": 0.03, "C2": 0.03, "C3": 0.49, "C4": 0.0, "C5": 0.49, "C6": 0.0}, "mean_basin_volumes_Å3": {"N": 13.1, "H": 5.4, "Pt": 20.9, "C": 9.4, "Cl": 29.9}}, "structure": {"cell": {"a": 6.965, "b": 7.363, "c": 8.014, "alpha": 96.44, "beta": 112.04, "gamma": 106.03}, "sites": [["N", "2i", 0.2624, 0.7641, 0.749], ["H", "2i", 0.0791, 0.5707, 0.1507], ["H", "2i", 0.1917, 0.9016, 0.5338], ["H", "2i", 0.2132, 0.2582, 0.58], ["H", "2i", 0.3237, 0.6152, 0.9547], ["H", "2i", 0.4288, 0.8384, 0.7941], ["H", "2i", 0.4437, 0.4735, 0.2919], ["H", "2i", 0.4528, 0.6777, 0.4336], ["Pt", "1a", 0, 0, 0], ["C", "2i", 0.026, 0.4614, 0.219], ["C", "2i", 0.1034, 0.2908, 0.46], ["C", "2i", 0.1205, 0.8008, 0.601], ["C", "2i", 0.1811, 0.4222, 0.3675], ["C", "2i", 0.1953, 0.6358, 0.8392], ["C", "2i", 0.4203, 0.5206, 0.4159], ["Cl", "2i", 0.2524, 0.2099, 0.9254], ["Cl", "2i", 0.2895, 0.9715, 0.2477]], "relaxed_in": "r²SCAN+rVV10", "starting_structure": "a measured one from the Crystallography Open Database"}, "ground_state": {"method": "r²SCAN+rVV10", "program": "our DFT code", "energy_above_hull_meV_per_atom": 154, "magnetic_order": "none"}, "run_times": {"this_property": ["Our DFT code, r²SCAN+rVV10 single point with Bader charges (33 atoms, 120 k-points): 19 s on 16 vCPUs (AMD EPYC)."]}}